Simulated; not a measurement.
{"formula": "KInS2", "space_group": "C2/c", "property": "the gap and the moments in a hybrid functional", "method": {"name": "a hybrid functional, starting from the crystal as relaxed in r²SCAN+rVV10", "program": "dft", "settings": {"hybrid": "B3LYP"}, "run_in": "B3LYP", "as_run": ["The DFT code calculated the crystal as relaxed in r²SCAN+rVV10, with no atom moved, in B3LYP, which has 20% exact exchange at every range, with parameters fitted to molecules."], "in_general": "Bands and any moments are made self-consistent in the hybrid from the ground state's magnetic order, with atoms held and without spin–orbit coupling. The less a crystal screens, the more exact exchange it needs. In our tests against 125 nonmagnetic solids' measured gaps, HSE06 was mostly nearer where PBE0 gave under 5 eV, which averaged 0.5 too wide. PBE0 was nearer above. Beyond 6.5 eV both fell short. The DFT code gives the levels and the moments, and our own scripts find the band edges among them."}, "notes": ["The DFT code calculated the crystal as relaxed in r²SCAN+rVV10, with no atom moved, in B3LYP, which has 20% exact exchange at every range, with parameters fitted to molecules."], "values": {"band_gap_by_B3LYP_in_eV": 3.52}, "structure": {"cell": {"a": 10.991, "b": 10.99, "c": 14.999, "beta": 101.72}, "sites": [["K", "8f", 0.0412, 0.1966, 0.3819], ["K", "8f", 0.2089, 0.4506, 0.1195], ["In", "8f", 0.0992, 0.1827, 0.6549], ["In", "8f", 0.1497, 0.4309, 0.8479], ["S", "4e", 0, 0.4336, 0.25], ["S", "4e", 0, 0.9536, 0.25], ["S", "8f", 0.0443, 0.3146, 0.9494], ["S", "8f", 0.2008, 0.0627, 0.5522], ["S", "8f", 0.2387, 0.1959, 0.2447]], "relaxed_in": "r²SCAN+rVV10", "starting_structure": "a measured one from the Crystallography Open Database"}, "notes_on_the_results": {"notes": ["Band gap (B3LYP): 3.52 eV, direct, at Γ. r²SCAN+rVV10's own gap is 2.66 eV, and direct."]}, "run_times": {"this_calculation": ["B3LYP single point with band energies (32 atoms, 12 k-points, bands at 3 k-points): 86 s on 32 vCPUs (AMD EPYC)."]}}